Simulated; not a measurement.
{"formula": "TlPO3", "space_group": "P2_1/c", "property": "effective masses", "method": {"name": "r²SCAN without spin–orbit coupling or phonons, as the bare bands' conductivity masses, averaged over each edge's carriers at 300 K", "program": "The DFT code and BoltzTraP2 26.3.1"}, "notes": ["A carrier's mass is the harmonic mean over directions.", "The distance to the next band is the least at one k-point, among the states within 0.1 eV of the edge.", "Spin–orbit coupling on its heavy atoms can change the masses markedly.", "Coordinates of k are in the reciprocal axes of the conventional cell.", "The remaining notes are on the crystal's structure and ground state.", "The gap in r²SCAN is typically 20 to 30% too narrow, by our tests.", "With spin–orbit coupling a gap in r²SCAN is usually too narrow, so it needn't be nearer the real one than the gap without."], "caution": "Some of these results are doubtful; see the notes after them.", "values": {"electron_mass_mₑ": 0.58, "electron_masses_by_direction_mₑ": {"at 11° from [10−1]": 0.36, "along b": 0.75, "at 30° from [101]": 0.93}, "electron_density_of_states_mass_mₑ": 0.95, "effective_density_of_conduction_states_at_300_K_per_cm3": 2.3e+19, "conduction_bottom_at": "near k = (0.38, 0, −0.17)", "distance_to_the_next_conduction_band_eV": 0.42, "hole_mass_mₑ": 4.0, "hole_masses_by_direction_mₑ": {"at 2° from a": 2.8, "at 2° from the normal to the ab plane": 3.2, "along b": 13}, "hole_density_of_states_mass_mₑ": 5.1, "effective_density_of_valence_states_at_300_K_per_cm3": 2.9e+20, "valence_top_at": "Γ", "distance_to_the_next_valence_band_eV": 0.0}, "structure": {"cell": {"a": 6.299, "b": 4.273, "c": 13.092, "beta": 111.49}, "sites": [["Tl", "4e", 0.1861, 0.1615, 0.4103], ["P", "4e", 0.3585, 0.5068, 0.6819], ["O", "4e", 0.1457, 0.139, 0.1852], ["O", "4e", 0.3612, 0.6555, 0.5796], ["O", "4e", 0.4362, 0.7446, 0.282]], "relaxed_in": "r²SCAN", "starting_structure": "a calculated one from the Open Quantum Materials Database"}, "ground_state": {"method": "r²SCAN", "program": "dft", "energy_above_hull_meV_per_atom": 0, "magnetic_order": "none"}, "notes_on_the_results": {"on_the_method": {"known_error": "We have no test on bands as narrow as its holes', whose masses depend strongly on the functional, and whose real carriers often hop as small polarons."}}, "run_times": {"this_property": ["r²SCAN single point with band energies, 6 runs (20 atoms, 36 k-points): from 10 s (bands at 56 k-points) to 22 s (bands at 320 k-points) on 16 vCPUs (AMD EPYC), summing to 1.7 min.", "r²SCAN single point with band energies (20 atoms, 36 k-points, bands at 1 k-point): 9 s on 4 vCPUs (AMD EPYC).", "BoltzTraP2, band interpolation and Boltzmann transport (20 atoms, 6 bands, 695 irreducible k-points): 27 s on 4 vCPUs (AMD EPYC).", "Together these used 30 vCPU-minutes."]}}